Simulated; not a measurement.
{"formula": "AgTeSe2", "space_group": "I4/mmm", "property": "optical response and colour of a metal", "method": {"name": "r²SCAN", "program": "dft", "known_error": "In our tests on 21 metals, its reflectance near 633 nm missed the measured one by 4 percentage points in the median, but by 19 to 28 in copper, TiN and AuAl₂, and in an earlier test by 38 in VN."}, "notes": ["The spectrum is that of independent particles, without local fields or spin–orbit coupling. The free electrons' damping isn't calculated, but taken as 0.1 eV. The transitions between bands are smeared by 0.1 eV, and their lifetimes, which would smooth peaks and dips, are left out.", "A reflectance is a flat surface's at normal incidence, and the colour is that of its mirror reflection in daylight. They and ε are means over polarisations. The film is free-standing and has that mean ε, and the sunlight is AM1.5G. The sphere is far smaller than the wavelength, and a value for a range is a mean over photon energy.", "r²SCAN puts the filled d bands of Ag too high, so any transitions from them begin too low, in a true metal by some tenths of an eV.", "The lowest plasmon is taken as the first energy at which ε₁ rises through zero with an ε₂ under 2, or under 5 if that zero is sharp. The strongest peak of energy loss can lie far higher."], "caution": "The crystal's structure or ground state is in some doubt; see the notes after the results.", "structure": {"cell": {"a": 5.773, "c": 5.65}, "sites": [["Ag", "2a", 0, 0, 0], ["Te", "2b", 0, 0, 0.5], ["Se", "4c", 0, 0.5, 0]], "relaxed_in": "r²SCAN", "starting_structure": "a calculated one from the Alexandria database"}, "values": {"unscreened_plasma_energy_of_free_electrons_eV": 7.22, "polarisation_of_plasmon_and_onset": "none, as they are those of the mean ε", "lowest_plasmon_eV": 3.38, "interband_onset_eV": null, "width_of_clear_window_above_plasmon_eV": 0.0, "reflectance_percent": {"450 nm": 81, "550 nm": 89, "633 nm": 91, "650 nm": 91}, "permittivity_at_633_nm": {"ε1": -20, "ε2": 4.6}, "interband_ε2": {"0.5 eV": 107, "0.75 eV": 71, "1 eV": 33, "1.25 eV": 16, "1.5 eV": 8.3, "2 eV": 3.7, "3 eV": 1.6, "5 eV": 5.0}, "plasmonic_quality_−ε1/ε2_at_633_nm": 4.3, "colour_CIELAB": {"L*": 95, "a*": -1, "b*": 6, "C*": 6}, "sunlight_absorbed_by_an_opaque_piece_percent": 13, "daylight_through_a_10_nm_film_percent": 46, "width_of_hyperbolic_range_eV": 0.0, "absorption_of_a_small_sphere_in_water_um2_per_um3": {"400 to 700 nm": 41, "700 to 1350 nm": 1.1}, "mean_interband_ε2_from_800_to_2500_nm": 44}, "ground_state": {"method": "r²SCAN", "program": "dft", "energy_above_hull_meV_per_atom": 68, "magnetic_order": "none"}, "notes_on_the_results": {"notes": ["The free electrons' plasma energy is 7.22 eV (7.2 across c and 7.3 along c). With the transitions between bands, the lowest plasmon lies at 3.38 eV, where the mean ε₁ rises through zero and ε₂, with the free electrons' part, is 2.1. With such a loss a zero counts only if its width is under a fifth of its energy, and this one's width is 0.40 eV. By axis, the lowest plasmons are: 3.44 eV across c and 3.27 eV along c.", "Up to 8 eV, the mean ε₂ of the transitions between bands has local peaks of 9.1 at 4.2 eV and 4.4 at 6.6 eV. It is already over 1 at 0.3 eV, the lowest energy that is looked at, so no onset is given. It is over 1 at the plasmon, so no clear window, in which it would stay under 1, opens there.", "At 633 nm, depending on the polarisation, it reflects 89% across c and 94% along c, a contrast of 4 points by the unrounded values.", "Between 0.5 and 5 eV, a small sphere of it in water absorbs with its most prominent peak at 2.99 eV, where its cross-section for each volume is 184 μm² per μm³ and ε is −3.4 + 1.1i for the polarisation that absorbs most. The sphere's plasmon needs ε₁ near −3.5 and a small ε₂.", "From 6.06 eV to 6.51 eV, ε₁ is negative for one polarisation and positive for another, and that is the widest of several such stretches. But to count as hyperbolic it has to be larger in size than ε₂ in both, and no such range is 0.05 eV wide. Within that stretch it comes nearest at 6.32 eV, where ε is 0.24 + 4.2i across c and −0.73 + 4.3i along c.", "The remaining notes are on the crystal's structure and ground state.", "Another structure of this formula, one from Alexandria in space group P4/mmm, lies 18 meV per atom below the crystal."]}, "run_times": {"this_property": ["r²SCAN single point with independent-particle optics (4 atoms, 9×9×9 k-mesh, 62 bands, k·p interpolation between the k-points): 64 s on 4 vCPUs (Intel Xeon)."]}}